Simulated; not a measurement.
{"formula": "Nb2CSb2", "space_group": "R-3m", "property": "plasma frequency and Fermi velocity", "method": {"name": "r²SCAN+rVV10", "program": "The DFT code and BoltzTraP2 26.3.1", "known_error": "In our tests on 28 metals, its plasma frequencies missed the measured ones by 13% in the median and were mostly too high, most of all in the magnets Fe and FeSn, at 1.7 and 2.6 times the measured."}, "notes": ["BoltzTraP2 interpolated the bands from 198 irreducible k-points. The sums over the Fermi surface are at 300 K, without spin–orbit coupling. The plasma frequency is Drude's, unscreened. All electrons are taken to have one mean free path λ, which isn't calculated. Correlations that make electrons heavier are left out."], "values": {"plasma_frequency_eV": 4.83, "rms_fermi_velocity_1e5_m_per_s": 6.42, "resistivity_times_mean_free_path_1e-16_ohm_m2": 14.9, "lowest_plasma_frequency_eV": 1.24, "highest_plasma_frequency_eV": 5.85, "resistivity_times_mean_free_path_along_best_axis_1e-16_ohm_m2": 10.3, "resistivity_times_mean_free_path_along_worst_axis_1e-16_ohm_m2": 143}, "structure": {"cell": {"a": 3.248, "c": 32.542}, "sites": [["Nb", "6c", 0, 0, 0.3687], ["C", "3a", 0, 0, 0], ["Sb", "6c", 0, 0, 0.2265]], "relaxed_in": "r²SCAN+rVV10", "starting_structure": "a calculated one, made by putting other elements into a structure from the Materials Project or the Crystallography Open Database and relaxing it with the learned potential PET-OMat"}, "ground_state": {"method": "r²SCAN+rVV10", "program": "dft", "energy_above_hull_meV_per_atom": 85, "magnetic_order": "none"}, "notes_on_the_results": {"notes": ["The plasma frequency is 5.85 eV in the ab plane and 1.24 along c, with a root mean square of 4.83. On their own k-mesh, these sums have 0.43 states per eV and atom at the Fermi level.", "The resistivity times λ is 10.3 × 10⁻¹⁶ Ω m² in the ab plane and 143 along c, with a harmonic mean of 14.9."]}, "run_times": {"this_property": ["r²SCAN+rVV10 single point with band energies, 2 runs (5 atoms, 432 k-points): 9 s (bands at 88 k-points) and 10 s (bands at 198 k-points) on 4 vCPUs (AMD EPYC).", "r²SCAN+rVV10 single point with band energies (5 atoms, 432 k-points, bands at 320 k-points): 6 s on 16 vCPUs (AMD EPYC).", "BoltzTraP2, band interpolation and Boltzmann transport, 2 runs (5 atoms, 5 bands): 12 s (88 irreducible k-points) and 13 s (198 irreducible k-points) on 4 vCPUs (AMD EPYC).", "Together these used 4.5 vCPU-minutes."]}}